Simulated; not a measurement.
{"formula": "RbGaUBr6", "space_group": "P-31c", "property": "band gap", "method": {"name": "HSE06, without phonons or spin–orbit coupling", "program": "dft", "known_error": "We have no test on such magnets, and in our tests on four magnetic dioxides of actinides HSE06 missed the measured gap by 0.3 eV on average."}, "notes": ["The least direct gap is taken within one spin.", "HSE06's band edges were sought on its k-mesh, at points where the ground state's bands lie at or near their edges, and where its own levels pointed to a narrower gap. So a place that symmetry doesn't fix is usually taken from those bands, and is only rough.", "Spin–orbit coupling, which is left out, splits a partly filled f shell, and may change this gap markedly.", "Coordinates of k are in the reciprocal axes of the conventional cell.", "The remaining notes are on the crystal's structure and ground state.", "The ground state's moments on uranium are the spins alone, without the orbital moments that spin–orbit coupling brings. The real moments on uranium, and their order, may be quite different, or they may vanish.", "r²SCAN+U can choose the wrong magnetic order, or give one to a crystal that really has none."], "caution": "The crystal's structure or ground state is in some doubt; see the notes after the results.", "values": {"band_gap_eV": 2.62, "gap_type": "indirect", "valence_top_at": "Γ", "conduction_bottom_at": "near k = (0.36, 0.29, 0.11)", "least_direct_gap_eV": 2.65, "least_direct_gap_at": "Γ", "band_gap_with_spin_orbit_eV": null, "sizes_of_the_largest_moments_within_atomic_spheres_μB": {"U": 1.95}}, "structure": {"cell": {"a": 7.764, "c": 14.138}, "sites": [["Rb", "2b", 0, 0, 0], ["Ga", "2c", "1/3", "2/3", 0.25], ["U", "2d", "2/3", "1/3", 0.25], ["Br", "12i", 0.029, 0.3849, 0.6354]], "relaxed_in": "r²SCAN+U (U = 1 eV on uranium)", "starting_structure": "a calculated one from the Alexandria database"}, "ground_state": {"method": "r²SCAN+U", "program": "dft", "energy_above_hull_meV_per_atom": 107, "band_gap_eV": 1.47, "band_gap_with_spin_orbit_eV": 1.27, "magnetic_order": "ferromagnetic", "kind_of_order_is_decided_in_this_method": false}, "notes_on_the_results": {"notes": ["Both edges belong to the majority spin.", "HSE06 with spin–orbit coupling isn't set up here for magnets. The change that the coupling makes in r²SCAN+U would leave a gap of 2.42 eV, but what it does to this partly filled shell there needn't hold in HSE06.", "The remaining notes are on the crystal's structure and ground state.", "The magnetic order is undecided, since the lowest states are too close to rank with confidence. The spins lie 7.8 Å or more apart and hardly couple, so they would be paramagnetic at all but the lowest temperatures."]}, "run_times": {"this_property": ["HSE06 single point with band energies (18 atoms, 12 k-points, bands at 3 k-points, spin-polarised): 4.2 min on 16 vCPUs (AMD EPYC).", "HSE06 single point with band energies (18 atoms, 12 k-points, bands at 3 k-points, spin-polarised): 4.5 min on 32 vCPUs (Intel Xeon).", "PBEsol+U single point, 2 runs (18 atoms, 4 k-points, spin-polarised): 20 to 21 s each on 4 vCPUs (Intel Xeon).", "PBEsol+U search for the lowest filling of the orbitals (18 atoms, 4 k-points, spin-polarised, light settings): 57 s on 4 vCPUs (Intel Xeon).", "Together these used 3.6 vCPU-hours."]}}